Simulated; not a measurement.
{"property": "binding energies and charge levels of a defect pair", "host": "zircon, ZrSiO₄", "formula": "ZrSiO4", "space_group": "I4_1/amd", "defect": "La on a site of Zr next to N on a site of O", "symbol": "La_Zr–N_O", "method": "The defects' values and the gaps are calculated by DFT, and not measured. The main ones are the hybrid HSE06's, with PBE0's and r²SCAN's beside them where those were obtained. The program is the DFT code, a plane-wave PAW code, at 420 eV, with one mean-value k-point in each supercell. In every functional the cell is held at r²SCAN's lattice, and the host's sites and the distances between them are r²SCAN's. At each charge r²SCAN relaxed many starts in the small cell (sites, bonds made or broken, spins and random moves), and the best of those in the main cell. HSE06 then relaxed the best few at the charges that might be stable, with further starts where a carrier might settle on one atom. PBE0, whose gap is wider, relaxed HSE06's lowest states again. Charged cells have Kumagai and Oba's correction (Phys. Rev. B 89, 195205), by our own code, with the static permittivity. Band edges are the perfect crystal's in the same functional, a hybrid's from a coarse mesh plus r²SCAN's change to a fine one, and they aren't shifted to the measured gap. As a check of the size, r²SCAN's lowest structures were relaxed again in the large cell. There is no spin–orbit coupling, dispersion term or vibrational energy. Each run's spin is collinear and fixed. Open shells with no net spin were tried only on dangling bonds in a covalent crystal, or where some moments had turned over by themselves. Holes on separate anions were mostly tried only with parallel spins, so their net spin is undecided.", "known_error": "Against 60 measured levels of pairs, most of them in Si and none a deep one in an oxide, this method's HSE06 missed by 0.09 eV on average and by at most 0.42, so close levels or spins may be in the wrong order, and 14 of the 60 came out metastable or at or beyond a band's edge. Against 18 measured binding energies HSE06 missed by 0.21 eV on average and by at most 0.74, nearly always binding too strongly. Other functionals' values weren't checked against measurements. Levels in wide-gap oxides and nitrides are probably less sure, since they move with the share of exact exchange. The large cell moved about 95% of r²SCAN's levels and bindings by 0.09 eV or less, though it tends to move a layered host's further. Searching 61 defects again, with three times the random moves, found a lower state in HSE06 for 5 of them, by 0.2 to 0.5 eV, and at 7 of 183 stable charges.", "definitions": "The two parts are nearest neighbours of their kinds of site, and an interstitial lies beside its partner or on an atom beside it. A binding energy is the separate parts' energy less the pair's, so it's positive where they attract. At a fixed charge the parts share it in the cheapest way that their counted states allow, which may leave a hole (h⁺) or an electron (e⁻) to the crystal. At a given Fermi level each has its own stable charge, and electrons come and go at that level. A neutral defect is the lowest of its neutral state and its charged ones with their carriers given to the crystal, at the band's edge or self-trapped. Each charge has the lowest sites, shape and spin that were found for it, so a level may join states on unlike sites. Levels are thermodynamic. Stable charges, structures and unlabelled values are HSE06's. A level at or just beyond an edge is of a localised state, and may lie inside the real gap, above all where HSE06's is too narrow. Another functional's values are for the same charges, from its own valence band, and may lie outside its own gap. They're left out where no such state was obtained in it, or its lowest isn't counted. A state isn't counted if a carrier has over 30% of its weight spread on the far half of the atoms, so shallow, hydrogen-like levels are missing, and such a donor or acceptor shows as charged across the gap. Nor is one in which the host breaks down at an extreme charge, by joining its anions with more holes than the parts bring or by further atoms leaving their sites, though most that have a milder charge's shape do count, as do most pairs with v_O at +2. Such states weren't searched in full. A state's energy is its cell's less the perfect cell's, with its electrons exchanged at the valence band's top and no reservoir for its atoms. Its nearest atoms are in Å from its middle. An atom's moment is the spin in its share of the cell, which can be a neighbour's dangling bond's. A small v is a vacancy.", "notes_with_values_in_HSE06_unless_they_name_another_method": ["Some of these results are doubtful; see the notes after them."], "band_gap_eV": {"HSE06": 6.45, "PBE0": 7.23, "r2SCAN": 5.24}, "binding_energies": {"at_fixed_charge": [{"reaction": "La_Zr(0) + N_O(+5) → La_Zr–N_O(+5)", "binding_eV": {"HSE06": 1.0, "PBE0": 1.01, "r2SCAN": 0.38}}, {"reaction": "La_Zr(-1) + N_O(+5) → La_Zr–N_O(+4)", "binding_eV": {"HSE06": 1.26, "PBE0": 1.27}}, {"reaction": "La_Zr(-1) + N_O(+4) → La_Zr–N_O(+3)", "binding_eV": {"HSE06": 1.24, "PBE0": 1.25, "r2SCAN": 1.28, "r2SCAN_in_the_large_cell": 1.24}}, {"reaction": "La_Zr(-1) + N_O(+2) → La_Zr–N_O(+1)", "binding_eV": {"HSE06": 0.75, "PBE0": 0.75, "r2SCAN": 0.79, "r2SCAN_in_the_large_cell": 0.76}}, {"reaction": "La_Zr(-1) + N_O(+1) → La_Zr–N_O(0)", "binding_eV": {"HSE06": 0.4, "PBE0": 0.42, "r2SCAN": 0.29, "r2SCAN_in_the_large_cell": 0.27}}, {"reaction": "La_Zr(-1) + N_O(0) → La_Zr–N_O(-1)", "binding_eV": {"HSE06": -0.19, "PBE0": -0.19, "r2SCAN": -0.17, "r2SCAN_in_the_large_cell": -0.16}}, {"reaction": "La_Zr(-1) + N_O(-1) → La_Zr–N_O(-2)", "binding_eV": {"HSE06": -0.62, "PBE0": -0.63, "r2SCAN": -0.61, "r2SCAN_in_the_large_cell": -0.61}}], "by_fermi_level_in_HSE06": [{"fermi_level": "the valence band's top", "reaction": "La_Zr(+1) + N_O(+5) + e⁻ → La_Zr–N_O(+5)", "doubt": "Undecided, since in HSE06 it would move by +0.4 eV with the rearranged states that aren't counted.", "binding_eV": {"HSE06": 0.85}}, {"fermi_level": "mid-gap", "reaction": "La_Zr(-1) + N_O(-1) → La_Zr–N_O(-2)", "binding_eV": {"HSE06": -0.62}}, {"fermi_level": "the host's own trapped electron's", "reaction": "La_Zr(-1) + N_O(-1) → La_Zr–N_O(-2)", "binding_eV": {"HSE06": -0.62}}], "between_neutral_defects_in_HSE06": {"binding_eV": {"HSE06": 1.38}, "with_their_carriers_in_the_crystal": []}, "further_apart_in_r2SCAN": {"charge": -2, "about": "Some pairings beyond nearest neighbours, on the nearest pair's kinds of site, each relaxed once at its spin, with no search. A negative energy means that it's bound more strongly.", "pairings": [{"sites_apart_Å": 4.06, "energy_above_the_nearest_pair_eV": {"r2SCAN": -0.41}}, {"sites_apart_Å": 4.25, "energy_above_the_nearest_pair_eV": {"r2SCAN": -0.34}}, {"sites_apart_Å": 4.37, "energy_above_the_nearest_pair_eV": {"r2SCAN": -0.43}}, {"sites_apart_Å": 4.55, "energy_above_the_nearest_pair_eV": {"r2SCAN": -0.23}}, {"sites_apart_Å": 4.91, "energy_above_the_nearest_pair_eV": {"r2SCAN": -0.35}}]}}, "stable_charges_in_HSE06": [5, 4, 3, 1, 0, -1, -2], "charge_transition_levels": [{"transition": "(+5/+4)", "above_valence_band_eV": {"HSE06": 0.22, "PBE0": 0.6}, "below_conduction_band_in_HSE06_eV": 6.23}, {"transition": "(+4/+3)", "above_valence_band_eV": {"HSE06": 0.82, "PBE0": 1.2}, "below_conduction_band_in_HSE06_eV": 5.63}, {"transition": "(+3/+1)", "above_valence_band_eV": {"HSE06": 1.32, "PBE0": 1.71, "r2SCAN": 0.39, "r2SCAN_in_the_large_cell": 0.34}, "below_conduction_band_in_HSE06_eV": 5.13}, {"transition": "(+1/0)", "above_valence_band_eV": {"HSE06": 1.51, "PBE0": 1.88, "r2SCAN": 0.76, "r2SCAN_in_the_large_cell": 0.75}, "below_conduction_band_in_HSE06_eV": 4.94}, {"transition": "(0/-1)", "above_valence_band_eV": {"HSE06": 2.06, "PBE0": 2.45, "r2SCAN": 1.02, "r2SCAN_in_the_large_cell": 0.99}, "below_conduction_band_in_HSE06_eV": 4.4}, {"transition": "(-1/-2)", "above_valence_band_eV": {"HSE06": 2.91, "PBE0": 3.31, "r2SCAN": 2.13, "r2SCAN_in_the_large_cell": 2.14}, "below_conduction_band_in_HSE06_eV": 3.54}], "levels_of_metastable_charges_between": [{"transition": "(+3/+2)", "above_valence_band_eV": {"HSE06": 1.45, "r2SCAN": 0.55}, "below_conduction_band_in_HSE06_eV": 5.0}, {"transition": "(+2/+1)", "above_valence_band_eV": {"HSE06": 1.2, "r2SCAN": 0.23}, "below_conduction_band_in_HSE06_eV": 5.26}], "parts_alone": {"La_Zr": {"stable_charges_in_HSE06": [1, 0, -1], "charge_transition_levels": [{"transition": "(+1/0)", "above_valence_band_eV": {"HSE06": 0.15, "PBE0": 0.52, "r2SCAN": -0.11}, "below_conduction_band_in_HSE06_eV": 6.31}, {"transition": "(0/-1)", "above_valence_band_eV": {"HSE06": 0.48, "PBE0": 0.86, "r2SCAN": 0.1}, "below_conduction_band_in_HSE06_eV": 5.97}]}, "N_O": {"stable_charges_in_HSE06": [5, 4, 2, 1, 0, -1], "charge_transition_levels": [{"transition": "(+5/+4)", "above_valence_band_eV": {"HSE06": 0.81, "PBE0": 1.18, "r2SCAN": -0.11, "r2SCAN_in_the_large_cell": 0.06}, "below_conduction_band_in_HSE06_eV": 5.65}, {"transition": "(+4/+2)", "above_valence_band_eV": {"HSE06": 1.07, "PBE0": 1.46, "r2SCAN": 0.14, "r2SCAN_in_the_large_cell": 0.1}, "below_conduction_band_in_HSE06_eV": 5.38}, {"transition": "(+2/+1)", "above_valence_band_eV": {"HSE06": 1.16, "PBE0": 1.56, "r2SCAN": 0.26, "r2SCAN_in_the_large_cell": 0.26}, "below_conduction_band_in_HSE06_eV": 5.29}, {"transition": "(+1/0)", "above_valence_band_eV": {"HSE06": 1.46, "PBE0": 1.84, "r2SCAN": 0.57, "r2SCAN_in_the_large_cell": 0.56}, "below_conduction_band_in_HSE06_eV": 4.99}, {"transition": "(0/-1)", "above_valence_band_eV": {"HSE06": 2.47, "PBE0": 2.87, "r2SCAN": 1.69, "r2SCAN_in_the_large_cell": 1.69}, "below_conduction_band_in_HSE06_eV": 3.98}], "levels_of_metastable_charges_between": [{"transition": "(+4/+3)", "above_valence_band_eV": {"HSE06": 1.41, "PBE0": 1.79, "r2SCAN": 0.41, "r2SCAN_in_the_large_cell": 0.34}, "below_conduction_band_in_HSE06_eV": 5.04}, {"transition": "(+3/+2)", "above_valence_band_eV": {"HSE06": 0.74, "PBE0": 1.13, "r2SCAN": -0.13, "r2SCAN_in_the_large_cell": -0.13}, "below_conduction_band_in_HSE06_eV": 5.71}]}}, "states": [{"method": "HSE06", "charge": 6, "stable_for_fermi_levels_eV": null, "net_spin_μB": 0, "structure": "One N lies between the sites, with 3 O at 1.23 to 1.25 Å, 1 Zr at 2.82 Å and 1 La at 2.87 Å. One La lies 0.39 Å from an 8-fold site of Zr, with 7 O at 2.15 to 2.62 Å and 1 N at 2.87 Å. A 3-fold site of O is empty, 2.10 Å from the N and 2.48 Å from the La. Those two atoms are 2.87 Å apart. Of the host's other atoms, these have drawn together: Si–O from 3.31 to 1.73 Å and Si–O from 3.31 to 1.72 Å. Of the host's other atoms, these have drawn apart: Si–O from 1.62 to 3.25 Å, O–Zr from 2.28 to 3.20 Å and O–Zr from 2.28 to 3.10 Å.", "energy_eV": {"HSE06": -1884.067}, "of_which_Kumagai_Oba_correction_eV": 4.504}, {"method": "HSE06", "charge": 5, "stable_for_fermi_levels_eV": [0.0, 0.22], "net_spin_μB": 1, "structure": "One N lies between the sites, with 3 O at 1.27 to 1.35 Å, 1 Zr at 2.75 Å and 1 La at 2.93 Å. One La lies on an 8-fold site of Zr, with 7 O at 2.18 to 2.57 Å and 1 N at 2.93 Å. A 3-fold site of O is empty, 2.36 Å from the N and 2.39 Å from the La. Those two atoms are 2.93 Å apart. Of the host's other atoms, these have drawn together: Si–O from 3.31 to 1.73 Å and Si–O from 3.31 to 1.72 Å. Of the host's other atoms, these have drawn apart: Si–O from 1.62 to 3.15 Å, O–Zr from 2.28 to 2.96 Å, O–Zr from 2.28 to 3.20 Å and O–Zr from 2.28 to 3.10 Å. Its largest moments, in μB, are 0.50 on N, 0.21 on O and 0.13 on O.", "energy_eV": {"HSE06": -1884.448}, "of_which_Kumagai_Oba_correction_eV": 3.116, "nearest_atoms": ["N 0.54 1.11 1.00", "La -1.45 -0.62 -0.30", "O 0.43 -0.12 1.28", "O -0.54 1.66 0.47", "O 1.74 1.38 0.45", "O -3.58 -0.44 -0.67", "O -1.08 -2.77 0.11", "O -1.21 -1.75 -2.35", "O -1.16 0.81 -2.26", "O -2.64 -0.44 1.84", "O 0.11 3.08 2.44", "Si 2.85 -0.50 -2.27", "O 3.40 -0.53 -0.75", "Si -1.07 3.10 1.36", "Zr 2.55 -0.75 1.31", "O 1.99 0.76 -2.79", "O 1.98 -1.74 -2.79", "O 2.23 0.72 3.04", "Si 2.06 2.96 -0.40", "O 2.04 -2.58 0.75", "Si -1.99 -0.45 3.28", "O 3.96 -0.52 -3.60", "O -3.07 -0.43 4.62"], "next_state_found": {"method": "HSE06", "higher_by_eV": {"HSE06": 0.18}, "net_spin_μB": 1, "structure": "One N lies between the sites, with 3 O at 1.28 to 1.32 Å, 1 La at 2.75 Å and 1 Zr at 2.80 Å. One La lies 0.34 Å from an 8-fold site of Zr, with 7 O at 2.17 to 2.60 Å and 1 N at 2.75 Å. A 3-fold site of O is empty, 1.94 Å from the N and 2.43 Å from the La. Those two atoms are 2.75 Å apart. Of the host's other atoms, these have drawn together: Si–O from 3.31 to 1.73 Å and Si–O from 3.31 to 1.72 Å. Of the host's other atoms, these have drawn apart: Si–O from 1.62 to 3.27 Å, O–Zr from 2.28 to 3.22 Å and O–Zr from 2.28 to 3.10 Å. Its largest moments, in μB, are 0.48 on N, 0.25 on O and 0.12 on O."}}, {"method": "HSE06", "charge": 4, "stable_for_fermi_levels_eV": [0.22, 0.82], "net_spin_μB": 0, "structure": "One N lies between the sites, with 3 O at 1.34 to 1.46 Å, 2 Zr at 2.68 to 2.71 Å and 1 La at 3.07 Å. One La lies on an 8-fold site of Zr, with 7 O at 2.23 to 2.55 Å and 1 N at 3.07 Å. A 3-fold site of O is empty, 2.62 Å from the N and 2.28 Å from the La. Those two atoms are 3.07 Å apart. Of the host's other atoms, these have drawn together: Si–O from 3.31 to 1.73 Å and Si–O from 3.31 to 1.73 Å. Of the host's other atoms, these have drawn apart: Si–O from 1.62 to 3.12 Å, O–Zr from 2.28 to 3.01 Å, O–Zr from 2.28 to 3.19 Å and O–Zr from 2.28 to 3.10 Å.", "energy_eV": {"HSE06": -1884.23}, "of_which_Kumagai_Oba_correction_eV": 1.997, "nearest_atoms": ["N 0.59 1.17 1.15", "La -1.41 -0.61 -0.35", "O 0.40 -0.15 1.28", "O -0.54 1.65 0.47", "O 1.72 1.21 0.23", "O -3.60 -0.52 -0.76", "O -1.19 -2.82 0.01", "O -1.27 -1.80 -2.42", "O -1.23 0.75 -2.37", "O -2.70 -0.50 1.74", "O -0.07 3.22 2.41", "Si 2.78 -0.58 -2.39", "O 2.24 0.65 2.98", "O 3.35 -0.63 -0.89", "Zr 2.42 -0.79 1.17", "Si -1.15 3.03 1.26", "O 1.90 -1.82 -2.91", "O 1.92 0.68 -2.91", "Si 1.98 2.77 -0.50", "Zr 2.03 2.80 2.76", "O 1.94 -2.64 0.63", "O 1.97 3.76 0.75", "Si -2.05 -0.50 3.18", "O 3.88 -0.60 -3.72", "O -3.15 -0.49 4.51"], "next_state_found": {"method": "HSE06", "higher_by_eV": {"HSE06": 0.27}, "net_spin_μB": 0, "structure": "One N lies between the sites, with 2 O at 1.24 to 1.28 Å, 2 Zr at 2.86 to 2.89 Å and 1 La at 3.16 Å. One La lies on an 8-fold site of Zr, with 8 O at 2.31 to 2.59 Å and 1 N at 3.16 Å. A 3-fold site of O is empty, 2.62 Å from the N and 4.93 Å from the La. Those two atoms are 3.16 Å apart. Of the host's other atoms, these have drawn together: Si–O from 3.31 to 1.72 Å and Si–O from 3.31 to 1.73 Å. Of the host's other atoms, these have drawn apart: Si–O from 1.62 to 3.13 Å and O–Zr from 2.28 to 3.01 Å."}}, {"method": "HSE06", "charge": 3, "stable_for_fermi_levels_eV": [0.82, 1.32], "net_spin_μB": 1, "structure": "One La lies on an 8-fold site of Zr, with 7 O at 2.29 to 2.47 Å and 1 N at 2.79 Å. One N lies between the sites, with 2 O at 1.35 to 1.36 Å, 1 Zr at 2.68 Å and 1 La at 2.79 Å. A 3-fold site of O is empty, 2.14 Å from the La and 1.15 Å from the N. Those two atoms are 2.79 Å apart. Of the host's other atoms, these have drawn together: Si–O from 3.31 to 1.68 Å. Of the host's other atoms, these have drawn apart: O–Zr from 2.28 to 3.21 Å, O–Zr from 2.28 to 3.21 Å and O–Zr from 2.28 to 3.36 Å. Its largest moments, in μB, are 0.69 on N and 0.13 on O.", "energy_eV": {"HSE06": -1883.408}, "of_which_Kumagai_Oba_correction_eV": 1.208, "nearest_atoms": ["La -1.54 0.36 0.30", "N 0.98 -0.71 -0.21", "O 1.55 -1.49 0.73", "O 1.58 -0.88 -1.42", "O -3.81 0.32 -0.03", "O -1.44 2.64 0.70", "O -1.44 -1.94 0.68", "O -1.49 1.63 -1.77", "Si 2.55 0.55 -1.56", "O -2.79 0.37 2.40", "O -1.50 -0.95 -1.77", "Zr 1.88 0.52 1.99", "O -0.19 0.38 2.36", "O 3.11 0.61 -0.08", "Si 1.76 -3.15 0.20", "O 0.55 -3.26 -0.84", "O 1.57 1.58 -2.25", "O 1.70 2.45 1.40", "O 3.48 0.18 -2.91"], "next_state_found": {"method": "HSE06", "higher_by_eV": {"HSE06": 0.26}, "net_spin_μB": 1, "structure": "One La lies on an 8-fold site of Zr, with 7 O at 2.23 to 2.52 Å and 1 N at 2.53 Å. One N lies between the sites, with 2 O at 1.34 to 1.36 Å, 1 La at 2.53 Å and 1 Zr at 2.72 Å. A 3-fold site of O is empty, 2.22 Å from the La and 1.71 Å from the N. Those two atoms are 2.53 Å apart. Of the host's other atoms, these have drawn together: Si–O from 3.31 to 1.74 Å. Of the host's other atoms, these have drawn apart: O–Zr from 2.28 to 3.22 Å. Its largest moments, in μB, are 0.69 on N and 0.12 on O."}}, {"method": "HSE06", "charge": 2, "stable_for_fermi_levels_eV": null, "net_spin_μB": 0, "structure": "One La lies on an 8-fold site of Zr, with 7 O at 2.31 to 2.49 Å and 1 N at 3.12 Å. One N lies between the sites, with 2 O at 1.40 to 1.50 Å, 1 Zr at 2.15 Å and 1 La at 3.12 Å. A 3-fold site of O is empty, 2.01 Å from the La and 1.24 Å from the N. Those two atoms are 3.12 Å apart. Of the host's other atoms, these have drawn together: Si–O from 3.31 to 1.71 Å. Of the host's other atoms, these have drawn apart: O–Zr from 2.28 to 3.06 Å and O–Zr from 2.28 to 3.13 Å.", "energy_eV": {"HSE06": -1881.96}, "of_which_Kumagai_Oba_correction_eV": 0.541}, {"method": "HSE06", "charge": 1, "stable_for_fermi_levels_eV": [1.32, 1.51], "net_spin_μB": 1, "structure": "One N lies 0.86 Å from a 3-fold site of O, with 1 O at 1.36 Å, 1 Si at 1.82 Å, 1 Zr at 2.26 Å and 1 La at 2.64 Å. One La lies on an 8-fold site of Zr, with 7 O at 2.30 to 2.47 Å and 1 N at 2.64 Å. Those two atoms are 2.64 Å apart. Its largest moments, in μB, are 0.66 on N, 0.15 on O and 0.11 on O.", "energy_eV": {"HSE06": -1880.764}, "of_which_Kumagai_Oba_correction_eV": 0.179, "nearest_atoms": ["N 1.27 -0.36 -0.11", "La -1.27 0.36 0.11", "O 1.73 -1.41 0.62", "Si 2.29 0.20 -1.50", "Zr 2.11 0.50 1.80", "O 3.38 0.44 -0.36", "O -3.53 0.34 -0.27", "O -1.22 2.64 0.48", "O -1.20 -1.95 0.46", "O -2.53 0.35 2.18", "O -1.22 1.62 -1.98", "O -1.20 -0.94 -1.98", "O 0.04 0.39 2.20", "O 2.22 -0.96 -2.59", "Si 2.00 -3.01 -0.06", "O 0.81 -3.10 -1.11"], "next_state_found": {"method": "HSE06", "higher_by_eV": {"HSE06": 0.08}, "net_spin_μB": 1, "structure": "One O lies between the sites, with 1 N at 1.37 Å, 1 Si at 1.73 Å and 1 La at 2.44 Å. One La lies on an 8-fold site of Zr, with 7 O at 2.23 to 2.48 Å and 1 N at 2.61 Å. One N lies 0.70 Å from a 3-fold site of O, with 1 O at 1.37 Å, 1 Si at 1.83 Å, 1 Zr at 2.44 Å and 1 La at 2.61 Å. A 3-fold site of O is empty, 1.14 Å from the O, 2.30 Å from the La and 2.41 Å from the N. Its largest moments, in μB, are 0.71 on N and 0.14 on O."}}, {"method": "HSE06", "charge": 0, "stable_for_fermi_levels_eV": [1.51, 2.06], "net_spin_μB": 2, "structure": "One La lies on an 8-fold site of Zr, with 7 O at 2.31 to 2.47 Å and 1 N at 2.67 Å. One N lies 0.34 Å from a 3-fold site of O, with 1 Si at 1.79 Å, 1 Zr at 2.29 Å and 1 La at 2.67 Å. Those two atoms are 2.67 Å apart. Its largest moments, in μB, are 1.69 on N.", "energy_eV": {"HSE06": -1879.254}, "of_which_Kumagai_Oba_correction_eV": 0, "nearest_atoms": ["La -0.68 0.00 -1.14", "N 0.68 0.00 1.14", "Si -0.85 0.00 2.06", "Zr 2.84 0.00 0.36", "O -2.97 0.01 -1.48", "O -0.62 2.27 -0.69", "O -0.64 -2.27 -0.69", "O 1.64 -0.01 -1.44", "O -0.67 -1.29 -3.19", "O -0.67 1.29 -3.19", "O -1.97 0.00 0.96", "O 2.65 -1.21 2.31", "O 2.66 1.21 2.31", "O -0.73 1.24 3.06", "O -0.73 -1.24 3.06", "Si 2.64 0.00 3.40"], "next_state_found": {"method": "HSE06", "higher_by_eV": {"HSE06": 0.01}, "net_spin_μB": 0, "structure": "One N lies 0.72 Å from a 3-fold site of O, with 1 O at 1.49 Å, 1 Si at 1.75 Å, 1 Zr at 2.21 Å and 1 La at 2.46 Å. One La lies on an 8-fold site of Zr, with 7 O at 2.33 to 2.48 Å and 1 N at 2.46 Å. Those two atoms are 2.46 Å apart."}}, {"method": "HSE06", "charge": -1, "stable_for_fermi_levels_eV": [2.06, 2.91], "net_spin_μB": 1, "structure": "One La lies on an 8-fold site of Zr, with 7 O at 2.32 to 2.48 Å and 1 N at 2.52 Å. One N lies on a 3-fold site of O, with 1 Si at 1.70 Å, 1 Zr at 2.15 Å and 1 La at 2.52 Å. Those two atoms are 2.52 Å apart. Its largest moments, in μB, are 0.85 on N.", "energy_eV": {"HSE06": -1877.199}, "of_which_Kumagai_Oba_correction_eV": 0.07, "nearest_atoms": ["La -0.67 -0.01 -1.07", "N 0.67 0.01 1.07", "Si -0.74 -0.04 2.03", "Zr 2.72 -0.04 0.41", "O -0.68 2.27 -0.70", "O -2.97 -0.02 -1.44", "O 1.63 -0.06 -1.46", "O -0.66 -2.32 -0.68", "O -0.67 1.26 -3.17", "O -0.67 -1.32 -3.16", "O -2.00 -0.07 1.03", "O 2.67 1.18 2.35", "O -0.71 1.19 3.07", "O -0.74 -1.27 3.09", "O 2.76 -1.28 2.38"], "next_state_found": {"method": "HSE06", "higher_by_eV": {"HSE06": 0.17}, "net_spin_μB": 1, "structure": "One N lies on a 3-fold site of O, with 1 Si at 1.69 Å, 1 Zr at 2.19 Å and 1 La at 2.37 Å. One La lies on an 8-fold site of Zr, with 7 O at 2.31 to 2.49 Å and 1 N at 2.37 Å. Those two atoms are 2.37 Å apart. Its largest moments, in μB, are 0.86 on N."}}, {"method": "HSE06", "charge": -2, "stable_for_fermi_levels_eV": [2.91, 6.45], "net_spin_μB": 0, "structure": "One La lies on an 8-fold site of Zr, with 7 O at 2.33 to 2.50 Å and 1 N at 2.42 Å. One N lies on a 3-fold site of O, with 1 Si at 1.64 Å, 1 Zr at 1.96 Å and 1 La at 2.42 Å. Those two atoms are 2.42 Å apart.", "energy_eV": {"HSE06": -1874.291}, "of_which_Kumagai_Oba_correction_eV": 0.393, "nearest_atoms": ["La -0.65 0.00 -1.02", "N 0.65 0.00 1.02", "Si -0.68 0.00 2.00", "Zr 2.53 0.00 0.47", "O 1.63 -0.01 -1.49", "O -0.71 -2.31 -0.70", "O -0.70 2.31 -0.70", "O -2.97 0.01 -1.43", "O -2.02 0.00 1.07", "O -0.68 1.30 -3.16", "O -0.68 -1.30 -3.16", "O -0.73 1.22 3.10", "O -0.73 -1.23 3.10", "O 2.73 -1.25 2.42", "O 2.73 1.25 2.42"], "next_state_found": {"method": "HSE06", "higher_by_eV": {"HSE06": 0.26}, "net_spin_μB": 0, "structure": "One La lies on an 8-fold site of Zr, with 1 N at 2.28 Å and 7 O at 2.34 to 2.49 Å. One N lies on a 3-fold site of O, with 1 Si at 1.63 Å, 1 Zr at 2.00 Å and 1 La at 2.28 Å. Those two atoms are 2.28 Å apart."}}], "search": {"charges_tried": [-4, -3, -2, -1, 0, 1, 2, 3, 4, 5, 6, 7, 8], "r2SCAN_relaxations_in_the_small_cell": 690, "r2SCAN_relaxations_in_the_main_cell": 86, "HSE06_relaxations": 43}, "host_crystal": {"lattice": "relaxed in r²SCAN", "primitive_cell_Å": ["3.3118 3.3118 2.9941", "-3.3118 -3.3118 2.9941", "3.3118 -3.3118 -2.9941"], "atoms_Å": ["Zr 0.0000 -1.6559 0.7485", "Zr 3.3118 -1.6559 2.2456", "Si 3.3118 -1.6559 -0.7485", "Si 0.0000 -1.6559 3.7426", "O 3.3118 -2.8747 -1.8211", "O 0.0000 -0.4371 4.8152", "O 1.2188 -1.6559 2.6700", "O 2.0930 -1.6559 0.3241", "O 0.0000 -3.7489 1.1729", "O 3.3118 0.4371 1.8211", "O -1.2188 -1.6559 2.6700", "O 4.5306 -1.6559 0.3241"], "static_permittivity_in_r2SCAN_xx_yy_zz": [12.6, 12.6, 11.9], "supercells": {"small": {"atoms": 96, "nearest_image_Å": 11.1}, "main": {"atoms": 180, "nearest_image_Å": 13.8, "matrix": [[-3, -2, -2], [2, 0, -1], [0, -1, 2]], "k_point": [0.23, -0.23, -0.25]}, "large": {"atoms": 360, "nearest_image_Å": 16}}}, "notes_on_the_results": {"notes_with_values_in_HSE06_unless_they_name_another_method": ["La_Zr–N_O(+5) has a charge correction of 3.1 eV, so its energy is less sure.", "La_Zr–N_O(+5) fits a point charge poorly, so its correction may be off by 0.3 eV, by a rough estimate.", "La_Zr–N_O(+4) fits a point charge poorly, so its correction may be off by 0.3 eV, by a rough estimate.", "La_Zr–N_O(+3) fits a point charge poorly, so its correction may be off by 0.2 eV, by a rough estimate.", "La_Zr–N_O(0) has another spin within 0.1 eV, so its spin is undecided.", "La_Zr–N_O(+3) has a state in which atoms of the host have joined or left their sites, which isn't counted, whether the host or a guest holds the further holes. It would lie under the less positive charges for a Fermi level below 2.01 eV. The state that is given lies 1.87 eV above it.", "La_Zr–N_O(+4) has a state in which atoms of the host have joined or left their sites, which isn't counted, whether the host or a guest holds the further holes. It would lie under the less positive charges for a Fermi level below 1.62 eV. The state that is given lies 1.51 eV above it.", "La_Zr–N_O(+5) has a state in which atoms of the host have joined or left their sites, which isn't counted, whether the host or a guest holds the further holes. It would lie under the less positive charges for a Fermi level below 1.23 eV. The state that is given lies 1.41 eV above it.", "La_Zr–N_O(+6) has a state in which atoms of the host have joined or left their sites, which isn't counted, whether the host or a guest holds the further holes. It would lie under the less positive charges for a Fermi level below 0.93 eV.", "N_O(+5) is metastable: in r²SCAN the same atoms are 1.26 eV lower as another defect, which isn't counted and wasn't itself searched. There: One N lies 0.60 Å from a 4-fold site of Si, with 2 O at 1.26 to 1.27 Å and 1 Zr at 2.84 Å. One Si lies between the sites, with 4 O at 1.59 to 1.68 Å. A 3-fold site of O is empty, 1.59 Å from the N and 3.21 Å from the Si. Those two atoms are 3.16 Å apart. Of the host's other atoms, these have drawn together: Si–O from 3.31 to 1.70 Å. Of the host's other atoms, these have drawn apart: Si–O from 1.62 to 2.77 Å and O–Zr from 2.28 to 3.14 Å.", "N_O(+5) has a charge correction of 2.9 eV, so its energy is less sure.", "N_O(+5) fits a point charge poorly, so its correction may be off by 0.2 eV, by a rough estimate.", "N_O(+3) has a state in which atoms of the host have joined or left their sites, which isn't counted, whether the host or a guest holds the further holes. It would lie under the less positive charges for a Fermi level below 1.52 eV.", "N_O(+4) has a state in which atoms of the host have joined or left their sites, which isn't counted, whether the host or a guest holds the further holes. It would lie under the less positive charges for a Fermi level below 1.59 eV. The state that is given lies 1.59 eV above it.", "N_O(+5) has a state in which atoms of the host have joined or left their sites, which isn't counted, whether the host or a guest holds the further holes. It would lie under the less positive charges for a Fermi level below 1.37 eV. The state that is given lies 1.36 eV above it.", "In HSE06 the host traps an electron by itself, 0.09 eV from the band's edge, so a further one that a defect holds no more than 0.05 eV deeper isn't counted."]}, "run_times": ["search of many r²SCAN relaxations, four at a time, in the small cell, 15 runs (96 atoms): 1,001 to 2,852 s each on 16 vCPUs (AMD EPYC, Intel Xeon).", "r²SCAN relaxation, in the main cell, 92 runs: 53 to 584 s each on 8 vCPUs (AMD EPYC, Intel Xeon).", "HSE06 band edges, in the primitive cell (12 atoms): 13 s on 32 vCPUs (AMD EPYC).", "r²SCAN band edges, in the primitive cell, 2 runs (12 atoms): 6 to 14 s each on 32 vCPUs (AMD EPYC).", "HSE06 relaxation, in the main cell, 44 runs: 6 to 41 s each on one H100.", "r²SCAN relaxation, in the large cell, 8 runs: 5 to 15 s each on one H100.", "PBE0 relaxation, in the main cell, 8 runs: 6 to 13 s each on one H100.", "PBE0 band edges, in the primitive cell (12 atoms): 22 s on 32 vCPUs (AMD EPYC)."]}